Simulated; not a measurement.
{"formula": "Zr6MoAg", "space_group": "I4/mmm", "property": "optical response and colour of a metal", "method": {"name": "r²SCAN", "program": "dft", "known_error": "In our tests on 21 metals, its reflectance near 633 nm missed the measured one by 4 percentage points in the median, but by 19 to 28 in copper, TiN and AuAl₂, and in an earlier test by 38 in VN."}, "notes": ["The spectrum is that of independent particles, without local fields or spin–orbit coupling. The free electrons' damping isn't calculated, but taken as 0.1 eV. The transitions between bands are smeared by 0.1 eV, and their lifetimes, which would smooth peaks and dips, are left out.", "A reflectance is a flat surface's at normal incidence, and the colour is that of its mirror reflection in daylight. They and ε are means over polarisations. The film is free-standing and has that mean ε, and the sunlight is AM1.5G. The sphere is far smaller than the wavelength, and a value for a range is a mean over photon energy.", "The lowest plasmon is taken as the first energy at which ε₁ rises through zero with an ε₂ under 2, or under 5 if that zero is sharp. The strongest peak of energy loss can lie far higher. Over 8 eV ε₁ often grazes zero, so the plasmon can be many eV wide, and another zero could have counted. Its energy hasn't been tested against measurement."], "structure": {"cell": {"a": 4.705, "c": 15.296}, "sites": [["Zr", "4e", 0, 0, 0.2439], ["Zr", "8g", 0, 0.5, 0.1121], ["Mo", "2a", 0, 0, 0], ["Ag", "2b", 0, 0, 0.5]], "relaxed_in": "r²SCAN", "starting_structure": "a calculated one from the Alexandria database"}, "values": {"unscreened_plasma_energy_of_free_electrons_eV": 3.77, "least_unscreened_plasma_energy_over_polarisations_eV": 3.38, "polarisation_of_plasmon_and_onset": "across c", "lowest_plasmon_eV": 15.58, "interband_onset_eV": null, "reflectance_percent": {"450 nm": 57, "550 nm": 60, "633 nm": 59, "650 nm": 60}, "permittivity_at_633_nm": {"ε1": -3.2, "ε2": 25}, "interband_ε2": {"0.5 eV": 85, "0.75 eV": 62, "1 eV": 45, "1.25 eV": 35, "1.5 eV": 33, "2 eV": 25, "3 eV": 16, "5 eV": 8.2}, "plasmonic_quality_−ε1/ε2_at_633_nm": 0.13, "colour_CIELAB": {"L*": 82, "a*": 0, "b*": 3, "C*": 3}, "sunlight_absorbed_by_an_opaque_piece_percent": 36, "daylight_through_a_10_nm_film_percent": 19, "width_of_hyperbolic_range_eV": 0.0, "absorption_of_a_small_sphere_in_water_um2_per_um3": {"400 to 700 nm": 13, "700 to 1350 nm": 4.0}, "mean_interband_ε2_from_800_to_2500_nm": 49}, "ground_state": {"method": "r²SCAN", "program": "dft", "energy_above_hull_meV_per_atom": 73, "magnetic_order": "none"}, "notes_on_the_results": {"notes": ["The free electrons' plasma energy is 3.77 eV (4.0 across c and 3.4 along c). The plasmon is given for light polarised across c, where the crystal conducts best. That polarisation's ε₁ first rises through zero at 1.37 eV, but with an ε₂ of 33 that is too damped to count as a plasmon. The lowest zero that is sharp, or has little loss, is the plasmon at 15.58 eV.", "For light polarised across c, the ε₂ of the transitions between bands is already over 1 at 0.3 eV, the lowest energy that is looked at, so no onset is given. A clear window, in which it stays under 1 just above the plasmon, is looked for only where the plasmon lies under 5 eV.", "At 633 nm, depending on the polarisation, it reflects 61% across c and 57% along c, a contrast of 4 points.", "The absorption of a small sphere of it in water has no strong, clear peak between 0.5 and 5 eV, but rises to 66 μm² per μm³ by 5 eV. The sphere's plasmon needs ε₁ near −3.5 and a small ε₂.", "From 1.37 eV to 1.46 eV, ε₁ is negative for one polarisation and positive for another. But to count as hyperbolic it has to be larger in size than ε₂ in both, and no such range is 0.05 eV wide. Within that stretch it comes nearest at 1.40 eV, where ε is 0.53 + 33i across c and −12 + 37i along c."]}, "run_times": {"this_property": ["r²SCAN single point with independent-particle optics (8 atoms, 400 k-points, 200-point k-mesh for the optics, 138 bands, k·p interpolation between the k-points): 45 s on 4 vCPUs (AMD EPYC)."]}}